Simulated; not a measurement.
{"formula": "Al2SeS2", "space_group": "C2/m", "property": "effective masses", "method": {"name": "r²SCAN+rVV10 without spin–orbit coupling or phonons, as the bare bands' conductivity masses, averaged over each edge's carriers at 300 K", "program": "The DFT code and BoltzTraP2 26.3.1", "known_error": "In our tests against HSE06 with spin–orbit coupling, r²SCAN's mean masses were 8% off for the electrons of 12 semiconductors and 13% off for the holes of nine, which were mostly too light."}, "notes": ["The layers lie in the bc plane.", "A carrier's mass is the harmonic mean over directions.", "The distance to the next band is the least at one k-point, among the states within 0.1 eV of the edge.", "Coordinates of k are in the reciprocal axes of the conventional cell.", "The remaining notes are on the crystal's structure and ground state.", "The gap in r²SCAN+rVV10 is typically 20 to 30% too narrow, by our tests."], "structure": {"cell": {"a": 19.707, "b": 3.573, "c": 6.043, "beta": 93.11}, "sites": [["Al", "4i", 0.1159, 0, 0.4247], ["Al", "4i", 0.3455, 0, 0.9915], ["Se", "4i", 0.2195, 0, 0.2323], ["S", "4i", 0.1094, 0, 0.7897], ["S", "4i", 0.4362, 0, 0.7384]], "relaxed_in": "r²SCAN+rVV10", "starting_structure": "a calculated one from the Alexandria database"}, "values": {"electron_mass_mₑ": 0.64, "electron_masses_by_direction_mₑ": {"along b": 0.57, "at 31° from the normal to the ab plane": 0.61, "at 15° from [10−1]": 0.76}, "electron_mass_within_layers_mₑ": 0.61, "electron_density_of_states_mass_mₑ": 0.99, "effective_density_of_conduction_states_at_300_K_per_cm3": 2.5e+19, "conduction_bottom_at": "near k = (0.98, 0.41, 0.01)", "distance_to_the_next_conduction_band_eV": 0.33, "hole_mass_mₑ": 0.69, "hole_masses_by_direction_mₑ": {"along b": 0.25, "along c": 3.2, "normal to the bc plane": 32}, "hole_mass_within_layers_mₑ": 0.46, "hole_density_of_states_mass_mₑ": 1.9, "effective_density_of_valence_states_at_300_K_per_cm3": 6.3e+19, "valence_top_at": "zone-boundary point k = (1, 0, 0)", "distance_to_the_next_valence_band_eV": 0.4}, "ground_state": {"method": "r²SCAN+rVV10", "program": "dft", "energy_above_hull_meV_per_atom": 50, "magnetic_order": "none"}, "notes_on_the_results": {"notes": ["The remaining notes are on the crystal's structure and ground state.", "Another structure of this formula, one from OQMD in space group I4_1md, lies 30 meV per atom below the crystal."]}, "run_times": {"this_property": ["r²SCAN+rVV10 single point with band energies, 5 runs (10 atoms, 60 k-points): from 6 s (bands at 256 k-points) to 10 s (bands at 320 k-points) on 16 vCPUs (AMD EPYC), summing to 40 s.", "r²SCAN+rVV10 single point with band energies (10 atoms, 60 k-points, bands at 1 k-point): 7 s on 4 vCPUs (AMD EPYC).", "BoltzTraP2, band interpolation and Boltzmann transport (10 atoms, 4 bands, 585 irreducible k-points): 7 s on 4 vCPUs (AMD EPYC).", "Together these used 12 vCPU-minutes."]}}